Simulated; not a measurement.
{"formula": "Ca2CrNb2O8", "space_group": "P-1", "property": "relaxed structure and formation energy", "method": {"name": "r²SCAN+U (U = 1 eV on Cr)", "program": "dft", "known_error": "On oxides and halides with a U in our tests, it missed measured formation enthalpies by 0.03 eV per atom and volumes by 1% on average. Its competing phases and elements may have used any of our builds. Put on one zero, their energies agreed within 0.13 meV per atom in nine of ten, but about one magnetic run in fifty ended in another state."}, "notes": ["A learned potential took the relaxation's first steps, and DFT finished it. No distortion of lower symmetry was looked for, except any that an order of spins or orbitals brings, so the crystal may be unstable against one.", "The hull is built from a list of measured and predicted phases of these elements, in the same method. Most of those were relaxed by a learned potential and then loosely by DFT, which in a few left the potential's cell as it was.", "The energies of the metals with a U, and of O₂, F₂ and Cl₂, each have a shift that is fitted to measured formation enthalpies.", "A label such as Ca1 counts that element's sites, in the structure's order.", "The formation energy is relative to fcc Ca, Cr's fitted energy, bcc Nb and O₂'s fitted energy.", "In our tests on oxides, the gap in r²SCAN with a U missed measured ones by 0.5 eV on average, and was about as often too wide as too narrow.", "r²SCAN+U can choose the wrong magnetic order, or give one to a crystal that really has none."], "caution": "Some of these results are doubtful; see the notes after them.", "values": {"formation_energy_eV_per_atom": -2.972, "energy_above_hull_meV_per_atom": 122, "band_gap_eV": 1.68, "gap_is_direct": false, "least_direct_gap_eV": 1.71, "density_g_per_cm3": 4.51, "volume_Å3_per_atom": 12.64, "magnetic_order": "antiferromagnetic", "kind_of_order_is_decided_in_this_method": true, "net_moment_μB_per_formula_unit": 0.0, "dimensions_of_bonding": 3, "is_polar": false, "nearest_neighbours_Å": {"Nb–O": 1.83, "Cr–O": 2.0, "Ca–O": 2.23}, "neighbours": {"Ca1": "8 O (5 at 2.23 to 2.50 and 3 at 2.81 to 2.92 Å) [1 more O at 3.22 Å]", "Ca2": "10 O at 2.23 to 3.20 Å [1 more O at 3.66 Å]", "Cr": "5 O (4 at 2.00 to 2.12 and 1 at 2.46 Å)", "Nb1 and Nb2": "6 O at 1.83 to 2.29 Å [NbO₆ octahedron, uneven bonds, angles 70 to 111°]", "O1": "2 Nb at 2.03 and 2.27 Å and 4 Ca (1 at 2.24 and 3 at 2.54 to 2.86 Å)", "O2": "1 Nb at 1.83 Å and 1 Cr at 2.00 Å (Nb–O–Cr 152°)", "O3": "2 Nb at 2.01 and 2.13 Å, 1 Cr at 2.05 Å and 1 Ca at 2.92 Å", "O4 and O5": "1 Nb at 1.90 Å and 3 Ca at 2.23 to 2.36 Å", "O6": "1 Nb at 1.90 Å and 2 Cr at 2.07 and 2.12 Å", "O7": "2 Nb at 1.97 and 2.05 Å (109° apart), 1 Cr at 2.46 Å and 1 Ca at 3.08 Å", "O8": "2 Nb at 2.01 and 2.29 Å and 3 Ca (1 at 2.25, 1 at 2.50 and 1 at 2.79 Å)"}, "shortest_distances_of_other_pairs_Å": {"Cr–Cr": 3.16, "Ca–Ca": 3.24, "Nb–Nb": 3.27, "Ca–Nb": 3.32, "Cr–Nb": 3.58, "Ca–Cr": 3.87}, "lowest_mixture_of_other_formulas": [{"formula": "Ca2CrNbO6", "space_group": "P2_1/c", "share_of_atoms": 0.513, "formation_energy_eV_per_atom": -3.129, "structure_is_from": "our own calculations"}, {"formula": "CaNb2O6", "space_group": "Pbcn", "share_of_atoms": 0.462, "formation_energy_eV_per_atom": -3.226, "structure_is_from": "the Materials Project"}, {"formula": "Cr", "share_of_atoms": 0.026}], "energy_above_that_mixture_meV_per_atom": 122}, "structure": {"cell": {"a": 5.374, "b": 6.507, "c": 9.759, "alpha": 105.47, "beta": 90.71, "gamma": 92.32}, "sites": [["Ca", "2i", 0.2471, 0.0404, 0.4158], ["Ca", "2i", 0.2539, 0.6166, 0.5833], ["Cr", "2i", 0.2623, 0.8464, 0.9928], ["Nb", "2i", 0.2428, 0.493, 0.2309], ["Nb", "2i", 0.2477, 0.2174, 0.7718], ["O", "2i", 0.0096, 0.3569, 0.6288], ["O", "2i", 0.0394, 0.2708, 0.1286], ["O", "2i", 0.0945, 0.735, 0.1479], ["O", "2i", 0.1605, 0.9583, 0.6317], ["O", "2i", 0.3336, 0.3553, 0.3721], ["O", "2i", 0.4088, 0.0708, 0.8898], ["O", "2i", 0.4286, 0.5086, 0.8564], ["O", "2i", 0.4938, 0.7606, 0.3717]], "relaxed_in": "r²SCAN+U (U = 1 eV on Cr)", "before_relaxation": {"source": "a calculated one from the Materials Project", "space_group": "P-1", "cell": {"a": 5.495, "b": 6.465, "c": 10.024, "alpha": 106.17, "beta": 91.65, "gamma": 91.56}, "sites": [["Ca", "2i", 0.2436, 0.0338, 0.4182], ["Ca", "2i", 0.2555, 0.6164, 0.5784], ["Cr", "2i", 0.2568, 0.8496, 0.9989], ["Nb", "2i", 0.2447, 0.4743, 0.2281], ["Nb", "2i", 0.2486, 0.2291, 0.7737], ["O", "2i", 0.0071, 0.3748, 0.6326], ["O", "2i", 0.0653, 0.2338, 0.1194], ["O", "2i", 0.087, 0.7131, 0.1446], ["O", "2i", 0.1572, 0.9613, 0.6293], ["O", "2i", 0.3415, 0.3391, 0.3699], ["O", "2i", 0.4117, 0.0847, 0.8906], ["O", "2i", 0.4272, 0.5266, 0.8536], ["O", "2i", 0.4986, 0.7516, 0.3685]]}}, "notes_on_the_results": {"notes": ["Through its 8 O, Ca1 shares faces with 4 Ca and 3 Nb, edges with 2 Ca, and corners with 2 Ca, 1 Cr and 4 Nb. Through its 10 O, Ca2 shares faces with 5 Ca and 4 Nb, edges with 1 Ca and 1 Cr, and corners with 4 Ca and 3 Nb. Through its 5 O, Cr shares edges with 1 Ca and 1 Cr, and corners with 1 Ca and 7 Nb. Through its 6 O, Nb1 shares faces with 4 Ca, edges with 2 Nb, and corners with 3 Ca and 3 Cr. Through its 6 O, Nb2 shares faces with 3 Ca, edges with 2 Nb, and corners with 4 Ca and 4 Cr.", "No other structure of this formula was found to lie lower.", "The lowest calculated mixture of competing phases rests on the fitted energy of Cr, with which that metal's compounds are usually off by 0.1 eV for each of its atoms, and seldom by over 0.3. Alloys and other metal-rich compounds of Cr are left out in r²SCAN+U, and one of them might lower the mixture.", "Occupations of the d shells' natural orbitals, out of 1 for each spin, with U = 1 eV on Cr: Cr, majority 0.98, 0.97 × 2, 0.93, 0.23 and minority 0.16, 0.07, 0.06, 0.05, 0.04.", "The electrons with a U may settle in several states, and this is the lowest that a search found in this cell.", "The band gap is indirect, from a point near k = (−0.25, 0.08, 0.38) to a point near k = (0.43, 0.25, −0.21). The least direct gap lies at a point near k = (0.42, 0.17, −0.19). Here k is in the reciprocal axes of the conventional cell."]}, "run_times": {"relaxation_and_ground_state": ["The learned potential PET-OMat, first guess at the structure, which DFT may not use (26 atoms): 13 s on 4 vCPUs (AMD EPYC).", "r²SCAN+U single point, 26 runs (spin-polarised): from 11 s (26 atoms, 18 k-points, light settings) to 60 s (26 atoms, 120 k-points) on 16 vCPUs (AMD EPYC), summing to 9.2 min.", "r²SCAN+U search for the lowest filling of the orbitals, 2 runs (26 atoms, spin-polarised, light settings): 42 s (8 k-points) and 92 s (12 k-points) on 4 vCPUs (Intel Xeon).", "r²SCAN+U relaxation, 2 runs (26 atoms, 36 k-points, spin-polarised): 36 s (8 steps) and 45 s (7 steps) on 16 vCPUs (AMD EPYC).", "r²SCAN+U single point with band energies, 3 runs (26 atoms, 120 k-points, spin-polarised): from 68 s (bands at 30 k-points) to 2.2 min (bands at 130 k-points) on 16 vCPUs (AMD EPYC), summing to 4.6 min.", "Together these used 4.2 vCPU-hours."]}}